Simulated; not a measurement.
{"formula": "LaRu3Ga2", "space_group": "P6/mmm", "property": "magnetic moments under pressure", "method": {"name": "r²SCAN, from cells of slightly less and more volume with the shape and atoms relaxed, at 0 K", "program": "dft", "known_error": "In our tests of r²SCAN on three strongly magnetic metals, the net moment's fall with pressure was within 12% of the measured one in two of them, but three times too small in YFe₂, and in 29 crystals whose d ln m/d ln V was 1 or more, another meta-GGA found no magnetic order in half, and typically differed by a factor of two in the rest."}, "notes": ["The remaining notes are on the crystal's structure and ground state.", "r²SCAN can give a metal moments that are too large, or that the real one lacks, and can choose the wrong order."], "caution": "The crystal's structure or ground state is in some doubt; see the notes after the results.", "values": {"log_moment_slope_with_log_volume": 1.72, "hydrostatic_bulk_modulus_GPa": 154}, "structure": {"cell": {"a": 5.509, "c": 4.028}, "sites": [["La", "1a", 0, 0, 0], ["Ru", "3g", 0.5, 0, 0.5], ["Ga", "2c", "1/3", "2/3", 0]], "relaxed_in": "r²SCAN", "starting_structure": "a calculated one from the Alexandria database"}, "ground_state": {"method": "r²SCAN", "program": "dft", "energy_above_hull_meV_per_atom": 59, "magnetic_order": "ferromagnetic"}, "notes_on_the_results": {"notes": ["With 2% less and more volume (steps of 0.02 in ln V), and the shape and atoms relaxed, in the same magnetic order, the pressure changes by +3.22 and −2.93 GPa, which is a bulk modulus of 154 GPa. Each 1% of volume changes a by 0.34% and c by 0.31%.", "The integral of the spin density's size, which is 0.54 μB per atom, changes by −3.35% when squeezed and by +3.54% when stretched, so d ln m/d ln V is 1.72. The net moment changes by −0.057 and +0.064 μB per formula unit.", "The remaining notes are on the crystal's structure and ground state.", "The ground state leaves out spin–orbit coupling, which is strong on Ru, and can change or remove the moments, and with them the order and any gap."]}, "run_times": {"this_property": ["r²SCAN relaxation in a fixed cell, 7 runs (6 atoms, 972 k-points, spin-polarised, 1 step): 7 to 22 s each on 16 vCPUs, summing to 93 s."]}}